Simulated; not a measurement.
{"formula": "K2SO4", "space_group": "Pnma", "property": "elastic stiffness", "method": {"name": "r²SCAN, from the stresses under strains of about 1% with the atoms relaxed, at 0 K", "program": "dft", "known_error": "In our tests of r²SCAN on semiconductors and insulators without moments, the bulk modulus was typically 6% from the measured one (167 crystals), and the shear modulus 4%, mostly too high (57)."}, "notes": ["The constants are the independent ones, in Voigt's notation, with x along a and y in the plane of a and b.", "The first three moduli are a polycrystal's, as Hill's means of Reuss's and Voigt's bounds, and they give the sound speeds and the Debye temperature. The hydrostatic bulk modulus is a single crystal's, in the limit of zero pressure. The minimum conductivity is Cahill's estimate of what vibrations alone would carry in the same solid fully disordered, at high temperature, and isn't the crystal's.", "An elastically stable crystal can still have unstable vibrations.", "The remaining notes are on the crystal's structure and ground state.", "The gap in r²SCAN is typically 20 to 30% too narrow, by our tests."], "caution": "The crystal's structure or ground state is in some doubt; see the notes after the results.", "values": {"bulk_modulus_GPa": 34.5, "shear_modulus_GPa": 18.6, "young_modulus_GPa": 47.3, "poisson_ratio": 0.27, "elastically_stable": true, "elastic_constants_GPa": {"C11": 63.2, "C12": 23.6, "C13": 21.9, "C22": 56.9, "C23": 19.8, "C33": 60.6, "C44": 14.0, "C55": 21.0, "C66": 20.6}, "density_g_per_cm3": 2.69, "hydrostatic_bulk_modulus_GPa": 34.4, "bulk_modulus_bounds_GPa": [34.4, 34.6], "shear_modulus_bounds_GPa": [18.4, 18.8], "universal_anisotropy_index": 0.12, "bulk_over_shear_modulus": 1.86, "young_moduli_along_x_y_z_GPa": [49.9, 45.5, 50.2], "linear_compressibilities_along_x_y_z_per_TPa": [8.39, 10.6, 10.0], "longitudinal_sound_speed_km_per_s": 4.69, "transverse_sound_speed_km_per_s": 2.63, "mean_sound_speed_km_per_s": 2.92, "debye_temperature_K": 350, "minimum_lattice_thermal_conductivity_W_per_m_K": 0.9}, "measured": ["Measured: Poisson's ratio 0.27.", "Measured: Young's modulus 44.1 GPa.", "Measured: density 2.66 g/cm³ (arcanite).", "Measured: density 2662 kg/m³, or 2.662 g/cm³ (orthorhombic, 298 K).", "Measured: density 2662 kg/m³ (orthorhombic, 298 K).", "Measured: shear modulus 17.4 GPa."], "structure": {"cell": {"a": 7.459, "b": 5.74, "c": 10.038}, "sites": [["K", "4c", 0.0115, 0.25, 0.2013], ["K", "4c", 0.3295, 0.25, 0.9105], ["S", "4c", 0.2672, 0.25, 0.58], ["O", "4c", 0.2013, 0.25, 0.4399], ["O", "4c", 0.4652, 0.25, 0.5834], ["O", "8d", 0.1976, 0.0388, 0.6482]], "relaxed_in": "r²SCAN", "starting_structure": "a measured one from the Crystallography Open Database"}, "ground_state": {"method": "r²SCAN", "program": "dft", "energy_above_hull_meV_per_atom": 0, "magnetic_order": "none"}, "notes_on_the_results": {"notes": ["The remaining notes are on the crystal's structure and ground state.", "Learned potentials relaxed some other structures of this formula and put them higher, and DFT didn't calculate them, so one may still be lower."]}, "run_times": {"this_property": ["r²SCAN relaxation in a fixed cell for the elastic constants, 5 runs (28 atoms, 54 k-points): from 13 s to 29 s (both of those: 5 steps) on 16 vCPUs (AMD EPYC), summing to 95 s.", "r²SCAN relaxation in a fixed cell for the elastic constants, 2 runs (28 atoms, 54 k-points): 21 s (2 steps) and 72 s (5 steps) on 4 vCPUs (Intel Xeon 6975P-C).", "Together these used 32 vCPU-minutes."]}}